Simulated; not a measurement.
{"formula": "KBO2", "space_group": "R-3c", "property": "relaxed structure and ground state", "method": {"name": "vdW-DF3-opt2", "program": "VASP 6.6.1", "in_general": "The crystal is relaxed with density functional theory in VASP, a plane-wave PAW code, using vdW-DF3-opt2, a nonlocal van der Waals functional, with spin. DFT starts from a learned potential's guess (PET-MAD or PET-OMat) where that lies near the starting structure, and from the starting structure too where the guess goes far. A few collinear magnetic orders are tried wherever a moment survives, and the relaxation keeps the starting symmetry unless such an order lowers it. All this is at 0 K, for perfectly ordered crystals, without zero-point energy, spin–orbit coupling or a Hubbard U. VASP gives the energies, forces and stresses, and our own optimiser moves the atoms and the cell, with the stress corrected for the finite cutoff."}, "structure": {"cell": {"a": 12.76, "c": 7.106}, "sites": [["K", "18e", 0.4395, 0, 0.25], ["B", "18e", 0.1137, 0, 0.25], ["O", "18e", 0.2171, 0, 0.25], ["O", "18e", 0.8911, 0, 0.25]], "relaxed_in": "vdW-DF3-opt2", "starting_structure": "a measured one from the Crystallography Open Database", "before_relaxation": {"space_group": "R-3c", "cell": {"a": 12.76, "c": 7.34}, "sites": [["K", "18e", 0.4387, 0, 0.25], ["B", "18e", 0.1111, 0, 0.25], ["O", "18e", 0.2157, 0, 0.25], ["O", "18e", 0.8916, 0, 0.25]]}}, "values": {"volume_Å3_per_atom": 13.92, "density_g_per_cm3": 2.44, "formation_energy_eV_per_atom": -2.442, "band_gap_eV": 4.2, "least_direct_gap_eV": 4.2, "magnetic_order": "none"}, "measured": ["Measured at an unlisted temperature: a = 12.760 Å and c = 7.340 Å (Schneider and Carpenter, Acta Crystallographica B 26, 1189, 1970; COD 2106433). The relaxed volume is 3.2% smaller. In the measured cell, the relaxed fractional coordinates put every atom within 0.04 Å of its measured place."], "notes_on_the_results": {"notes": ["Relaxed KBO₂: space group R-3c, 24 atoms in the primitive cell, 13.92 Å³ per atom, 2.44 g/cm³", "Neighbours: K has 7 O at 2.75 to 2.84 Å. B has 3 O (1 at 1.32 and 2 at 1.42 Å). O1 has 1 B at 1.32 Å and 5 K (2 at 2.76, 2 at 2.78 and 1 at 2.84 Å). O2 has 2 B at 1.42 Å (124° apart) and 2 K at 2.75 Å. The shortest K–B distance is 3.09 Å and K–K 3.33 Å.", "Formation energy: −2.442 eV per atom, from bcc K (space group Im-3m), α-rhombohedral B (space group R-3m) and O₂ molecules.", "Magnetism: no moments survive from a start with parallel spins.", "Band gap (vdW-DF3-opt2): 4.20 eV, direct, at Γ."]}, "run_times": {"this_calculation": ["VASP, vdW-DF3-opt2 single point, 2 runs (24 atoms): 64 s (3×3×3 k-mesh, spin-polarised, light settings) and 77 s (80 k-points) on 32 vCPUs (Intel Xeon).", "The learned potential PET-OMat, finite-difference Hessian to precondition DFT's relaxation (24 atoms): 8 s on 4 vCPUs (Intel Xeon).", "VASP, vdW-DF3-opt2 relaxation (24 atoms, 3×3×3 k-mesh, 3 steps): 1.8 min on 32 vCPUs (Intel Xeon).", "VASP, vdW-DF3-opt2 single point with band energies (24 atoms, 28 k-points, bands at 47 k-points): 2.0 min on 32 vCPUs (Intel Xeon).", "Together these used 3.3 vCPU-hours."]}}